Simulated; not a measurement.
{"formula": "CaNiIn2", "space_group": "Cmcm", "property": "phonon spectrum", "method": {"name": "harmonic phonons by finite displacements in r²SCAN", "program": "The DFT code for the forces and phonopy 4.13 for the interpolation, with our own scripts for the force constants and sums", "known_error": "In our tests on crystals that r²SCAN makes metals without moments, the entropy at 298 K was typically 2% from the measured one and at worst 13% too low (13 crystals), the highest optical frequency at Γ, without any longitudinal shift, typically 4% and at worst 14% (14), and the zone's boundary wasn't tested."}, "notes": ["The force constants are from frozen waves at 12 distinct wavevectors, on a superlattice that is at least 15 Å across.", "The electrons are smeared by 0.15 eV, which weakens any anomaly that comes from the Fermi surface.", "The sums over the modes are given whether or not the crystal survives to each temperature, and leave out anharmonicity, thermal expansion and the electrons' part.", "The k-points can move a metal's low modes far: in our tests a denser mesh raised one by half in one metal, and made a large imaginary one real in another.", "An instability that the Fermi surface causes between the calculated wavevectors could be missed, as could a weak one to a uniform strain.", "The Debye temperature is that of a Debye spectrum with the same mean frequency, and can lie far from the usual one, which rests on the sound waves.", "The dispersion's lines are in the reciprocal axes of the conventional cell, and run from Γ up to the wave that doubles the primitive cell. A point with * is interpolated, which is least sure for the lowest branches, and can make a real mode imaginary.", "Wavevectors q are in the reciprocal axes of the conventional cell. After ≡ comes the shortest equivalent one."], "structure": {"cell": {"a": 4.315, "b": 10.465, "c": 7.549}, "sites": [["Ca", "4c", 0, 0.0599, 0.25], ["Ni", "4c", 0, 0.7817, 0.25], ["In", "8f", 0, 0.3484, 0.0528]], "relaxed_in": "r²SCAN", "starting_structure": "a calculated one from the Materials Project"}, "values": {"has_imaginary_modes": false, "highest_frequency_cm-1": 198, "optical_frequencies_at_gamma_cm-1": [77, 89, 92, 101, 104, 108, 127, 127, 142, 144, 145, 146, 151, 154, 168, 171, 176, 179, 179, 187, 191], "frequencies_at_zone_boundary_cm-1": {"q = (0, 0, 1/2)": [49, 49, 61, 61, 84, 84, 112, 112, 114, 114, 121, 121, 134, 134, 158, 158, 166, 166, 169, 169, 186, 186, 190, 190], "q = (1, 0, 0) ≡ (0, 1, 0)": [58, 61, 67, 74, 78, 80, 91, 94, 107, 120, 121, 125, 142, 149, 154, 157, 159, 165, 166, 182, 183, 184, 187, 195], "q = (1, 0, 1/2) ≡ (0, 1, 1/2)": [66, 66, 76, 76, 76, 76, 99, 99, 112, 112, 117, 117, 141, 141, 154, 154, 166, 166, 173, 173, 179, 179, 198, 198], "q = (1/2, 1/2, 0)": [69, 74, 74, 80, 84, 90, 93, 100, 101, 102, 125, 125, 132, 146, 151, 162, 166, 174, 178, 180, 182, 186, 190, 193], "q = (1/2, 1/2, 1/2)": [73, 73, 78, 78, 86, 86, 96, 96, 110, 110, 116, 116, 135, 135, 166, 166, 171, 171, 175, 175, 187, 187, 190, 190]}, "dispersion_cm-1": {"(ζ, 0, 0)": {"ζ = 0": [0, 0, 0, 77, 89, 92, 101, 104, 108, 127, 127, 141, 144, 145, 146, 151, 154, 168, 171, 176, 179, 179, 187, 191], "ζ = 1/4*": [42, 55, 72, 78, 80, 95, 98, 102, 107, 109, 120, 122, 139, 142, 153, 162, 167, 174, 176, 179, 179, 180, 187, 188], "ζ = 1/2*": [69, 74, 76, 79, 86, 88, 97, 99, 103, 110, 111, 130, 138, 143, 150, 163, 166, 173, 176, 180, 186, 186, 190, 192], "ζ = 3/4*": [61, 71, 73, 76, 82, 86, 99, 100, 104, 108, 113, 119, 140, 148, 154, 161, 162, 177, 178, 179, 181, 184, 186, 194], "ζ = 1": [58, 61, 67, 74, 78, 80, 91, 94, 107, 120, 121, 125, 142, 149, 154, 157, 159, 165, 166, 182, 183, 184, 187, 195]}, "(0, ζ, 0)": {"ζ = 0": [0, 0, 0, 77, 89, 92, 101, 104, 108, 127, 127, 141, 144, 145, 146, 151, 154, 168, 171, 176, 179, 179, 187, 191], "ζ = 1/4*": [18, 19, 27, 75, 88, 90, 102, 102, 105, 126, 127, 140, 143, 144, 148, 154, 154, 167, 171, 178, 179, 180, 187, 190], "ζ = 1/2*": [36, 37, 52, 71, 86, 88, 95, 100, 103, 123, 126, 133, 142, 145, 152, 153, 158, 166, 170, 181, 181, 181, 187, 191], "ζ = 3/4*": [51, 52, 68, 71, 79, 86, 90, 95, 105, 121, 125, 126, 141, 150, 150, 157, 158, 165, 167, 182, 182, 183, 187, 193], "ζ = 1": [58, 61, 67, 74, 78, 80, 91, 94, 107, 120, 121, 125, 142, 149, 154, 157, 159, 165, 166, 182, 183, 184, 187, 195]}, "(0, 0, ζ)": {"ζ = 0": [0, 0, 0, 77, 89, 92, 101, 104, 108, 127, 127, 141, 144, 145, 146, 151, 154, 168, 171, 176, 179, 179, 187, 191], "ζ = 1/8*": [13, 17, 23, 75, 86, 94, 103, 105, 108, 126, 127, 138, 142, 144, 146, 152, 156, 167, 174, 176, 180, 181, 186, 191], "ζ = 1/4*": [26, 33, 44, 69, 80, 98, 106, 107, 108, 122, 127, 129, 139, 140, 150, 156, 158, 167, 174, 174, 183, 184, 185, 190], "ζ = 3/8*": [38, 48, 56, 69, 71, 96, 110, 110, 112, 118, 120, 126, 134, 137, 154, 159, 161, 167, 171, 172, 184, 186, 188, 190], "ζ = 1/2": [49, 49, 61, 61, 84, 84, 112, 112, 114, 114, 121, 121, 134, 134, 158, 158, 166, 166, 169, 169, 186, 186, 190, 190]}}, "density_of_states": {"bin_width_cm-1": 10, "percent_of_modes": [0, 0, 0, 1, 1, 2, 4, 8, 7, 6, 8, 6, 5, 5, 4, 6, 8, 9, 12, 5]}, "mean_frequency_cm-1": 130, "mean_frequency_by_element_cm-1": {"Ca": 157, "Ni": 148, "In": 108}, "debye_temperature_of_the_mean_frequency_K": 249, "widest_gap_cm-1": 0, "zero_point_energy_meV_per_atom": 24.2, "vibrational_free_energy_meV_per_atom": {"50 K": 23, "100 K": 18, "200 K": -5, "298 K": -40, "600 K": -191, "1000 K": -451}, "vibrational_entropy_J_per_K_mol_atoms": {"50 K": 4.7, "100 K": 14.6, "200 K": 29.3, "298 K": 38.7, "600 K": 55.8, "1000 K": 68.5}, "isochoric_heat_capacity_J_per_K_mol_atoms": {"50 K": 9.7, "100 K": 18.6, "200 K": 23.0, "298 K": 24.1, "600 K": 24.7, "1000 K": 24.9}, "isochoric_specific_heat_at_298_K_J_per_g_K": 0.293, "mean_on_site_force_constant_N_per_m": {"Ca": 61, "Ni": 80, "In": 89}, "rms_displacement_along_one_axis_at_298_K_Å": {"Ca": 0.104, "Ni": 0.094, "In": 0.094}, "rms_displacement_along_one_axis_at_0_K_Å": {"Ca": 0.054, "Ni": 0.047, "In": 0.04}, "rms_displacement_by_axis_at_298_K_Å": {"Ca": {"a": 0.106, "b": 0.099, "c": 0.106}, "Ni": {"a": 0.091, "b": 0.1, "c": 0.092}, "In": {"a": 0.092, "b": 0.103, "c": 0.085}}}, "ground_state": {"method": "r²SCAN", "program": "dft", "energy_above_hull_meV_per_atom": 2, "magnetic_order": "none"}, "notes_on_the_results": {"notes": ["The zone's boundary is listed only where a wave doubles the cell. The softest mode there has 75% of its kinetic energy on In and 15% on Ni, and moves the atoms mostly along b. In moves furthest.", "The spectrum has no gap wider than 6 cm⁻¹."]}, "run_times": {"this_property": ["r²SCAN single point (8 atoms, 576 k-points): 26 s on 4 vCPUs (AMD EPYC).", "r²SCAN single point, 64 runs: from 22 s (8 atoms, 576 k-points) to 5.0 min (48 atoms, 96 k-points) on 16 vCPUs, summing to 2.1 h.", "phonopy, phonon spectrum and thermal properties from given force constants (8 atoms): 2 s on 4 vCPUs (AMD EPYC).", "phonopy, phonon density of states from given force constants (8 atoms): 2 s on 4 vCPUs (AMD EPYC).", "phonopy, phonon dispersion from given force constants (8 atoms): 1 s on 4 vCPUs (AMD EPYC).", "Together these used 33 vCPU-hours."]}}